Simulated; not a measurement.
{"formula": "BaSrBiInO6", "space_group": "P4_2/nnm", "property": "refractive index and optical absorption", "method": {"name": "r²SCAN by independent particles, moved to HSE06's gap, without excitons, local fields, phonons or spin–orbit coupling", "program": "dft", "known_error": "In our tests on 54 crystals with direct gaps over 1.2 eV, it missed the refractive index measured below the gap by 3% on average, while Abbe numbers were about a quarter too high, and absorption near the edge was often only half the measured."}, "notes": ["If p, d or f levels of Bi form a band edge, spin–orbit coupling mixes them, which can brighten a weak or forbidden transition, though not one that parity forbids.", "The onsets share the error of HSE06's gap. In our tests on 31 oxides and halides of Zn, Cd, Ga, In, Ge, Sn or Sb, HSE06's gap was nearly always narrower than the measured one, by 0.55 eV on average.", "The remaining notes are on the crystal's structure and ground state.", "The gap of an oxide of Zn, Cd, In or tetravalent Sn in r²SCAN is often half the real one."], "caution": "Some of these results are doubtful; see the notes after them.", "structure": {"origin_choice": 2, "cell": {"a": 8.419, "c": 8.307}, "sites": [["Ba", "4c", 0.25, 0.25, 0.25], ["Sr", "2a", 0.25, 0.75, 0.25], ["Sr", "2b", 0.75, 0.25, 0.25], ["Bi", "4e", 0, 0, 0.5], ["In", "4f", 0, 0, 0], ["O", "8m", 0.0377, 0.9623, 0.253], ["O", "16n", 0.0028, 0.7466, 0.9616]], "relaxed_in": "r²SCAN", "starting_structure": "a calculated one from the Materials Project"}, "values": {"refractive_index_at_long_wavelengths": 2.16, "electronic_permittivity": 4.69, "refractive_index_at_589_nm": 2.4, "refractive_index_at_589_nm_by_polarisation": {"across c": 2.41, "along c": 2.4}, "birefringence_at_long_wavelengths": 0.001, "birefringence_at_589_nm": 0.006, "abbe_number": null, "onset_of_direct_absorption_at_1_per_μm_eV": 2.21, "onset_above_band_gap_eV": 0.51, "onset_of_direct_absorption_at_10_per_μm_eV": 2.75, "direct_absorption_at_589_nm_per_μm": 0.059, "efficiency_of_an_ideal_solar_cell_0.5_μm_thick_by_direct_absorption_percent": 13.6}, "ground_state": {"method": "r²SCAN", "program": "dft", "energy_above_hull_meV_per_atom": 13, "magnetic_order": "none"}, "notes_on_the_results": {"notes": ["Every transition is moved up by 0.74 eV, which makes the least direct gap 1.70 eV, as in HSE06. That is also its band gap.", "The transition across r²SCAN's least direct gap, at Γ, is forbidden or nearly so: its Kane energy 2|p|²/m is under 0.01 eV. The first transition at that point whose mean Kane energy is 1 eV or more lies 0.52 eV higher.", "Direct absorption that is under 1 per μm, but can still matter in a thick piece, begins at the least direct gap of 1.70 eV.", "The polarisations' onsets lie close together: their spread, from where one reaches 1 per μm to where all do, is 0.04 eV.", "Up to 9 eV, the mean ε₂, smoothed by 0.1 eV, has peaks of 2.6 at 4.1 eV and 4.9 at 7.1 eV.", "Light of 589 nm lies above the direct gap, so the index there is the real part of a complex one, which we haven't tested and which can change fast with the wavelength. The mean index rises by 0.1369 from 656 to 486 nm, for an Abbe number of 10.3, which doesn't count, since the crystal absorbs at or near those wavelengths.", "Sunlight (AM1.5G) offers 22.4 mA/cm² above the band gap of 1.70 eV, of which a film 500 nm thick on a mirror, with no reflection at its front, absorbs 10.7. With only the radiative loss of a perfect absorber with that gap, a film's efficiency would be 13.6%.", "The remaining notes are on the crystal's structure and ground state.", "The crystal's relaxation began in space group Pnnn with 40 atoms in the primitive cell, and ended within 0.03 Å of the higher symmetry of space group P4_2/nnm.", "Learned potentials relaxed some other structures of this formula and put them higher, and DFT didn't calculate them, so one may still be lower."]}, "run_times": {"this_property": ["HSE06 single point with band energies (40 atoms, 36 k-points, bands at 7 k-points): 59 s on 32 vCPUs (AMD EPYC).", "r²SCAN single point with independent-particle optics (40 atoms, 54 k-points, 332 bands, k·p interpolation between the k-points): 75 s on 16 vCPUs (AMD EPYC).", "r²SCAN single point with independent-particle optics (40 atoms, 54 k-points, 1 k-point for the optics, 92 empty bands): 21 s on 16 vCPUs (AMD EPYC).", "Together these used 57 vCPU-minutes."]}}